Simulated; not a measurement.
{"title": "The residual resistivity of amorphous Ru30Ta45C25", "composition, at.%": {"Ru": 30.0, "Ta": 45.0, "C": 25.0}, "series": ["The residual resistivity of amorphous Ru–Ta–C with Ru:Ta about 2:3", "The residual resistivity of amorphous Ru–Ta–C with about 25 at.% C"], "method": "The Kubo–Greenwood formula, summed by our own script on the levels and velocities of plane-wave PAW DFT in VASP 6.6.1, in r²SCAN, PBEsol and LDA, all on structures that PBEsol relaxed at 520 eV on 2×2×2 k-points. Each method has one self-consistent run on each cell, on 8 other inequivalent k-points, at 400 eV, with a Gaussian smearing of 0.1 eV and the PBE PAW datasets C, Ru and Ta. The runs have no spin, and no moments were tried. A periodic cell conducts perfectly by itself, so each one's conductivity, as a mean over directions, was summed with an added scattering rate η of 0.1 to 0.5 eV (a Lorentzian's half width), and fitted to 1/(ρ + aη) + cη. The result is the cells' mean ρ, and the extrapolation is our own. The atoms are at rest, so it leaves out phonons, as well as grain boundaries, surfaces, spin–orbit coupling and localisation beyond the cell.", "structures found by": "Three glasses of 140 atoms in a cube were quenched on the learned potential PET-MAD-XS, which has no spin, with every mass set to 40 u. Each random packing was held at 4200 K for 4 ps, cooled to 1260 K at a fixed volume, in 20 ps, and then further at zero pressure. The learned potential PET-MAD relaxed its atoms, and PBEsol then relaxed those and its volume. That is a far faster quench than any real one, and a deposited film may be less dense, differently ordered, partly crystalline or of several phases.", "our tests": "We haven't tested the size of the glass's cell, or the speed of its quench.", "lab check": "This method missed its lab check on glasses. r²SCAN (or PBEsol, for one with moments) was off by a factor of 1.5 on average, where our limit for passing is 1.35, against the measured resistivities of 14 amorphous alloys of transition metals with Si, Al or N. It was too low for 12 of them, and sevenfold too low for the richest in Si. It also put two of Ti with Si in the wrong order, among three pairs that differ only in composition. All were of two elements, only one had N, and none had Cu, Ru, Rh, Ir, B, C, O or two transition metals.", "results": {"r²SCAN": {"the residual resistivity, in µΩ·cm": 188, "the same from each cell alone, µΩ·cm": [192, 180, 193], "the same from η of 0.2 to 0.6 eV, µΩ·cm": 187, "states at the Fermi level, per eV and atom": 0.51}, "PBEsol": {"the residual resistivity, in µΩ·cm": 176, "the same from each cell alone, µΩ·cm": [176, 169, 182], "the same from η of 0.2 to 0.6 eV, µΩ·cm": 175, "states at the Fermi level, per eV and atom": 0.56}, "LDA": {"the residual resistivity, in µΩ·cm": 173, "the same from each cell alone, µΩ·cm": [172, 167, 179], "the same from η of 0.2 to 0.6 eV, µΩ·cm": 172, "states at the Fermi level, per eV and atom": 0.56}}, "the methods' range, as % of their mean": 8, "each element's rough share of the states at the Fermi level within the atoms' spheres, in r²SCAN, %": {"Ru": 47, "Ta": 49, "C": 4}, "the relaxed cells, in PBEsol": {"density, g/cm³": 14.1, "shortest and typical distance from an atom of the first element to the nearest of the second, Å": {"C–C": [2.59, 3.0], "C–Ru": [1.95, 2.09], "C–Ta": [2.05, 2.14], "Ru–Ru": [2.34, 2.66], "Ru–Ta": [2.36, 2.59], "Ta–Ta": [2.67, 2.88]}}, "the first cell": {"vectors, Å": [[12.362, 0.0, 0.0], [0.0, 12.362, 0.0], [0.0, 0.0, 12.362]], "atoms, Å": [["C", 5.61, 1.81, 12.32], ["C", 0.07, 4.91, 2.46], ["C", 1.44, 0.8, 6.41], ["C", 12.24, 11.6, 9.67], ["C", 3.92, 2.26, 5.99], ["C", 2.41, 1.9, 9.5], ["C", 4.36, 8.61, 6.06], ["C", 1.38, 9.39, 6.67], ["C", 7.96, 6.79, 9.85], ["C", 4.54, 5.07, 10.15], ["C", 9.42, 10.38, 8.57], ["C", 9.55, 7.11, 6.3], ["C", 3.62, 3.82, 0.35], ["C", 9.35, 11.66, 3.51], ["C", 6.43, 10.24, 8.76], ["C", 8.62, 2.77, 5.58], ["C", 1.51, 5.23, 12.18], ["C", 3.42, 4.81, 3.51], ["C", 2.31, 2.06, 2.65], ["C", 10.09, 2.98, 2.32], ["C", 11.26, 2.8, 10.64], ["C", 0.47, 1.38, 0.33], ["C", 4.81, 11.09, 11.3], ["C", 6.2, 1.84, 4.02], ["C", 1.8, 9.15, 0.05], ["C", 11.66, 5.79, 8.3], ["C", 7.71, 7.66, 0.27], ["C", 4.14, 12.01, 1.81], ["C", 3.82, 10.97, 4.3], ["C", 6.71, 11.81, 5.35], ["C", 11.03, 4.36, 5.14], ["C", 10.98, 10.76, 0.06], ["C", 7.77, 2.88, 9.46], ["C", 9.52, 1.25, 12.25], ["C", 11.14, 9.08, 3.9], ["Ru", 5.84, 3.55, 9.4], ["Ru", 6.91, 6.11, 6.2], ["Ru", 7.75, 6.06, 3.32], ["Ru", 11.05, 4.76, 10.06], ["Ru", 8.15, 3.57, 2.0], ["Ru", 5.86, 1.21, 6.1], ["Ru", 11.7, 7.5, 9.56], ["Ru", 9.08, 1.2, 6.82], ["Ru", 0.41, 10.13, 3.38], ["Ru", 0.45, 4.4, 4.34], ["Ru", 5.0, 11.61, 8.05], ["Ru", 3.04, 10.97, 9.98], ["Ru", 1.74, 6.56, 4.94], ["Ru", 9.17, 5.15, 5.55], ["Ru", 3.86, 7.04, 9.43], ["Ru", 12.35, 8.58, 5.45], ["Ru", 5.27, 10.39, 5.57], ["Ru", 7.67, 8.66, 2.3], ["Ru", 11.69, 0.18, 3.64], ["Ru", 6.31, 2.04, 1.95], ["Ru", 1.96, 0.86, 11.31], ["Ru", 7.67, 11.35, 1.99], ["Ru", 3.33, 3.31, 10.6], ["Ru", 0.66, 9.97, 8.67], ["Ru", 0.78, 10.68, 11.27], ["Ru", 3.64, 4.65, 8.3], ["Ru", 2.91, 4.27, 5.47], ["Ru", 7.96, 5.51, 0.55], ["Ru", 1.13, 5.05, 7.35], ["Ru", 4.05, 8.33, 0.17], ["Ru", 6.28, 6.96, 11.24], ["Ru", 8.14, 8.59, 6.32], ["Ru", 5.13, 5.45, 4.38], ["Ru", 6.61, 11.48, 10.35], ["Ru", 2.08, 9.26, 2.01], ["Ru", 9.15, 9.19, 0.01], ["Ru", 8.98, 12.19, 9.48], ["Ru", 11.86, 1.36, 6.58], ["Ru", 4.94, 4.53, 1.97], ["Ru", 1.62, 7.14, 0.56], ["Ru", 4.24, 1.87, 8.15], ["Ru", 0.4, 2.78, 9.18], ["Ta", 8.06, 8.96, 9.5], ["Ta", 7.98, 3.7, 7.44], ["Ta", 3.57, 1.79, 0.94], ["Ta", 11.34, 0.65, 11.15], ["Ta", 1.3, 5.55, 10.01], ["Ta", 9.68, 7.15, 1.51], ["Ta", 4.67, 9.77, 2.58], ["Ta", 1.21, 1.89, 4.48], ["Ta", 3.64, 5.84, 12.0], ["Ta", 1.22, 7.5, 7.73], ["Ta", 11.05, 3.79, 7.26], ["Ta", 0.68, 11.24, 5.86], ["Ta", 2.46, 12.13, 3.09], ["Ta", 10.37, 10.72, 5.23], ["Ta", 5.45, 12.28, 3.56], ["Ta", 6.87, 1.16, 8.55], ["Ta", 10.35, 4.98, 3.06], ["Ta", 4.97, 9.26, 10.03], ["Ta", 5.85, 6.91, 1.57], ["Ta", 0.21, 11.9, 1.22], ["Ta", 9.37, 6.27, 8.21], ["Ta", 3.41, 0.16, 5.88], ["Ta", 8.21, 4.7, 10.45], ["Ta", 4.55, 0.88, 10.52], ["Ta", 10.25, 10.16, 2.26], ["Ta", 3.82, 6.64, 6.53], ["Ta", 3.11, 11.04, 0.25], ["Ta", 3.24, 9.67, 7.67], ["Ta", 12.23, 2.63, 2.03], ["Ta", 7.73, 10.21, 4.32], ["Ta", 8.07, 0.82, 4.4], ["Ta", 10.56, 8.89, 7.47], ["Ta", 5.73, 3.92, 11.99], ["Ta", 2.7, 9.16, 4.82], ["Ta", 9.74, 0.91, 1.99], ["Ta", 7.57, 1.8, 11.35], ["Ta", 2.03, 8.45, 10.39], ["Ta", 10.46, 2.47, 4.52], ["Ta", 8.75, 11.67, 11.98], ["Ta", 5.26, 3.93, 6.63], ["Ta", 11.91, 8.67, 0.26], ["Ta", 12.35, 7.33, 3.0], ["Ta", 5.94, 8.58, 7.46], ["Ta", 9.53, 7.73, 4.26], ["Ta", 10.71, 10.06, 10.29], ["Ta", 1.58, 0.17, 8.52], ["Ta", 7.73, 11.09, 7.22], ["Ta", 5.82, 12.16, 0.58], ["Ta", 9.81, 2.26, 9.2], ["Ta", 2.0, 2.67, 7.22], ["Ta", 11.87, 5.62, 0.51], ["Ta", 6.45, 9.48, 0.04], ["Ta", 3.26, 6.97, 2.85], ["Ta", 4.16, 2.61, 3.82], ["Ta", 10.97, 11.85, 7.96], ["Ta", 11.54, 6.28, 6.01], ["Ta", 10.01, 3.29, 0.06], ["Ta", 2.12, 4.38, 1.84], ["Ta", 6.26, 6.06, 8.67], ["Ta", 5.87, 7.88, 4.5], ["Ta", 7.12, 3.71, 4.41], ["Ta", 0.68, 3.24, 11.73], ["Ta", 9.76, 7.01, 11.09]]}, "run_times": ["melting and quenching, on the learned potential PET-MAD-XS, 3 runs (140 atoms): 1,261 to 1,273 s each on 4 vCPUs (AMD EPYC).", "relaxations with the learned potential PET-MAD, and not DFT, 3 runs (140 atoms): 53 to 57 s each on 4 vCPUs (AMD EPYC).", "PBEsol relaxation, in VASP, 5 runs (140 atoms): 508 to 2,926 s each on 32 vCPUs (AMD EPYC, Intel Xeon).", "r²SCAN single point with optical matrix elements, in VASP, 3 runs (140 atoms): 1,058 to 1,647 s each on 32 vCPUs (AMD EPYC, Intel Xeon).", "PBEsol single point with optical matrix elements, in VASP, 3 runs (140 atoms): 640 to 983 s each on 32 vCPUs (Intel Xeon).", "LDA single point with optical matrix elements, in VASP, 3 runs (140 atoms): 684 to 1,381 s each on 32 vCPUs (AMD EPYC)."]}